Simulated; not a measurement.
{"formula": "ZnSn2", "space_group": "Fm-3m", "property": "relaxed structure and formation energy", "method": {"name": "r²SCAN", "program": "dft", "known_error": "On alloys and other crystals with few anions or none in our tests, it missed measured formation enthalpies by 0.05 eV per atom and volumes by 1.5% on average. Its competing phases and elements may have used any of our builds. Put on one zero, their energies agreed within 0.13 meV per atom in nine of ten, but about one magnetic run in fifty ended in another state."}, "notes": ["A learned potential took the relaxation's first steps, and DFT finished it. No distortion of lower symmetry was looked for, except any that an order of spins or orbitals brings, so the crystal may be unstable against one.", "The values with spin–orbit coupling rest on a further run, with no atom moved. All the others leave it out.", "The hull is built from a list of measured and predicted phases of these elements, in the same method. Most of those were relaxed by a learned potential and then loosely by DFT, which in a few left the potential's cell as it was.", "The states at the Fermi level are averaged over about 0.1 eV.", "The formation energy is relative to hcp Zn and grey Sn.", "Our list of phases has no other structure of this formula, so none was compared.", "r²SCAN puts grey tin, the reference for Sn, about 0.1 eV per atom too far below white tin, the metal (against the real difference in Mehl et al., arXiv:2010.07168). So a metal's formation energy can be about 0.1 eV too high for each Sn atom, as our fit to measured intermetallics also finds, with a wide scatter. That changes its energy above the hull only where elemental Sn is a competing phase."], "values": {"formation_energy_eV_per_atom": 0.158, "energy_above_hull_meV_per_atom": 158, "cohesive_energy_eV_per_atom": 2.51, "band_gap_eV": 0.0, "states_at_fermi_level_per_eV_per_atom": 0.31, "unenhanced_sommerfeld_coefficient_mJ_per_K2_per_mol_of_atoms": 0.73, "density_g_per_cm3": 6.72, "volume_Å3_per_atom": 24.92, "magnetic_order": "none", "formation_energy_with_spin_orbit_eV_per_atom": 0.16, "band_gap_with_spin_orbit_eV": 0.0, "states_at_fermi_level_with_spin_orbit_per_eV_per_atom": 0.31, "dimensions_of_bonding": 3, "is_polar": false, "nearest_neighbours_Å": {"Zn–Sn": 2.9}, "neighbours": {"Zn": "8 Sn at 2.90 Å [cube]", "Sn": "4 Zn at 2.90 Å and 6 Sn at 3.34 Å"}, "lowest_mixture_of_other_formulas": [{"formula": "Sn", "share_of_atoms": 0.667}, {"formula": "Zn", "share_of_atoms": 0.333}], "energy_above_that_mixture_meV_per_atom": 158}, "structure": {"cell": {"a": 6.688}, "sites": [["Zn", "4a", 0, 0, 0], ["Sn", "8c", 0.25, 0.25, 0.25]], "relaxed_in": "r²SCAN", "before_relaxation": {"source": "a calculated one from the Alexandria database", "space_group": "Fm-3m", "cell": {"a": 6.76}, "sites": [["Zn", "4a", 0, 0, 0], ["Sn", "8c", 0.25, 0.25, 0.25]]}}, "notes_on_the_results": {"notes": ["No lower state came from starting with parallel spins."]}, "run_times": {"relaxation_and_ground_state": ["The learned potential PET-MAD, first guess at the structure, which DFT may not use (3 atoms): 9 s on 4 vCPUs (AMD EPYC).", "r²SCAN single point, 4 runs (3 atoms): from 3 s (432 k-points, light settings) to 6 s (5×5×5 k-mesh, spin-polarised) on 4 vCPUs (Intel Xeon), summing to 17 s.", "r²SCAN relaxation, 3 runs (3 atoms, 4 steps): from 6 s (6×6×6 k-mesh) to 15 s (14×14×14 k-mesh) on 4 vCPUs (Intel Xeon), summing to 29 s.", "r²SCAN single point with band energies, 4 runs (3 atoms, 9×9×9 k-mesh): from 6 s (bands at 56 k-points) to 11 s (bands at 333 k-points) on 4 vCPUs (Intel Xeon), summing to 33 s.", "r²SCAN single point with density of states (3 atoms, 12×12×12 k-mesh): 6 s on 4 vCPUs (Intel Xeon).", "r²SCAN+SOC single point with density of states (3 atoms, 12×12×12 k-mesh): 8 s on 16 vCPUs (Intel Xeon).", "Together these used 8.4 vCPU-minutes."]}}